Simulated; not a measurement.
{"formula": "MgFeCrO4", "space_group": "P4_122", "property": "magnetic ordering temperature, exchange couplings and magnons", "method": {"name": "r²SCAN linear response, with a classical Monte Carlo", "program": "The DFT code and UppASD 6.0.2"}, "notes": ["The spins are turned slightly, with all the electrons free to relax, and the energy is mapped on E = −Σ J e·e over pairs of unit vectors, so a positive J favours parallel spins.", "In a ferrimagnet the Curie–Weiss temperature describes only the susceptibility far above the transition, and says little about the transition itself.", "The response leaves out the U with which the crystal was relaxed.", "The Curie–Weiss temperature is much rougher than an ordering temperature, and can have the wrong sign where couplings compete.", "A coupling's neighbours are the number of such pairs that an atom of its first site has, on average.", "An element's sites are numbered as they come in the structure.", "The remaining notes are on the crystal's structure and ground state.", "In our tests on oxides, the gap in r²SCAN with a U missed measured ones by 0.5 eV on average, and was about as often too wide as too narrow.", "r²SCAN+U can choose the wrong magnetic order, or give one to a crystal that really has none."], "structure": {"cell": {"a": 5.94, "c": 8.41}, "sites": [["Mg", "4c", 0.2519, 0.2519, 0.375], ["Fe", "4a", 0, 0.2524, 0], ["Cr", "4b", 0.5, 0.2497, 0], ["O", "8d", 0.0214, 0.2536, 0.7584], ["O", "8d", 0.2544, 0.4797, 0.9869]], "relaxed_in": "r²SCAN+U (U = 2.5 eV on Fe and 1 eV on Cr)", "starting_structure": "a calculated one from the Open Quantum Materials Database"}, "values": {"curie_temperature_K": 105, "mean_field_temperature_K": 190, "curie_weiss_temperature_K": -170, "model_keeps_the_order": true, "magnon_bandwidth_meV": 38, "spin_wave_stiffness_meV_Å2": 99, "exchange_stiffness_pJ_per_m": 1.1, "mean_spins_with_what_they_induce_μB": {"Fe": 4.92, "Cr": 2.92}, "chief_couplings": [{"pair": "Fe–Cr", "distance_Å": 2.97, "neighbours": 4, "spins": "opposed", "J_meV": -12.8}, {"pair": "Fe–Cr", "distance_Å": 5.94, "neighbours": 2, "spins": "opposed", "J_meV": 0.6}, {"pair": "Fe–Cr", "distance_Å": 5.94, "neighbours": 6, "spins": "opposed", "J_meV": 0.0}, {"pair": "Cr–Cr", "distance_Å": 2.97, "neighbours": 2, "spins": "parallel", "J_meV": -4.1}, {"pair": "Cr–Cr", "distance_Å": 5.15, "neighbours": 2, "spins": "parallel", "J_meV": 0.44}, {"pair": "Cr–Cr", "distance_Å": 5.15, "neighbours": 4, "spins": "parallel", "J_meV": 0.32}, {"pair": "Cr–Cr", "distance_Å": 5.15, "neighbours": 2, "spins": "parallel", "J_meV": 0.14}, {"pair": "Fe–Fe", "distance_Å": 2.99, "neighbours": 2, "spins": "parallel", "J_meV": 4.0}, {"pair": "Fe–Fe", "distance_Å": 5.94, "neighbours": 2, "spins": "parallel", "J_meV": -1.9}, {"pair": "Fe–Fe", "distance_Å": 5.94, "neighbours": 2, "spins": "parallel", "J_meV": -0.8}]}, "measured": ["Measured on FeMgCrO4 (spinel, Fd-3m): Curie temperature 323 K (approximate; very weakly magnetic at room temperature)."], "ground_state": {"method": "r²SCAN+U", "program": "dft", "energy_above_hull_meV_per_atom": 18, "magnetic_order": "ferrimagnetic"}, "notes_on_the_results": {"notes": ["In this calculation it is an insulator. The moment on O1 (0.21 μB) counts as induced, and not as a spin. Induced moments are by Hirshfeld's partitioning.", "All of one atom's couplings add up to: Fe +53.2, Cr +44.8 meV. In such a sum each counts as positive where it favours this order. The model fades them out between 7 and 14 Å, and each sum is of the faded ones, though the chief couplings are given whole. In the model, parallel spins lie 51 meV per spin above this order, with the structure held.", "In the model this order is stable against every small turn, so no spiral, canting or other order lies lower.", "The magnons are from linear spin-wave theory without anisotropy. Their stiffness is the geometric mean of three principal values that run from 91 to 120 meV Å².", "The response is on a k-mesh of 64 points, with a smearing of 0.05 eV.", "With the same couplings, quantum spins that all had one S would have mean-field and Curie–Weiss temperatures (S + 1)/S times as large as these classical ones. But the model's moments differ in size, and if the real spins do too, no such factor holds.", "For Cr, Mn, Fe and Ni, r²SCAN's couplings are usually too strong (judging by Alaei et al., arXiv:2504.15764). Classical spins order too low, which partly hides that in the temperature."]}, "run_times": {"this_property": ["r²SCAN single point (28 atoms, 64 k-points, spin-polarised, light settings): 27 s on 4 vCPUs (AMD EPYC).", "r²SCAN single point with exchange couplings (28 atoms, 64 k-points, spin-polarised): 10 min on 16 vCPUs (Intel Xeon).", "UppASD, classical Heisenberg Monte Carlo temperature scan with the model's ground state and spin waves (8 spins and 1,224 couplings per cell, supercells of some thousands of spins): 1.7 min on 2 vCPUs (AMD EPYC).", "Together these used 2.8 vCPU-hours."]}}